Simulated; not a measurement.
{"formula": "Sr2ZrIrO6", "space_group": "I4/m", "property": "magnetocrystalline anisotropy and orbital moments", "method": {"name": "r²SCAN with spin–orbit coupling, by second variation with a local stand-in for r²SCAN's exchange–correlation kernel in the spins' response", "program": "dft", "known_error": "On 20 ferromagnetic metals in our tests, given their measured structures and orders, it had the measured easy direction for 15 and the anisotropy constant within a factor of two for 10, but another order can reverse its sign."}, "notes": ["These values belong to the calculated collinear order, which may well not be the real one, and another order would have others.", "The finest k-mesh has 2,744 points, with 81 empty bands and a smearing of 0.1 eV.", "An element's sites are numbered as they come in the structure.", "The remaining notes are on the crystal's structure and ground state.", "Without a U, r²SCAN can turn an insulating oxide or halide with moments into a metal.", "The magnetic orders were compared without spin–orbit coupling, which is strong on Ir, and can change which is lowest.", "r²SCAN can give a metal moments that are too large, or that the real one lacks, and can choose the wrong order."], "caution": "The crystal's structure or ground state is in some doubt; see the notes after the results.", "values": {"anisotropy_constant_MJ_per_m3": null}, "structure": {"cell": {"a": 5.663, "c": 8.141}, "sites": [["Sr", "4d", 0, 0.5, 0.25], ["Zr", "2a", 0, 0, 0], ["Ir", "2b", 0, 0, 0.5], ["O", "4e", 0, 0, 0.2538], ["O", "8h", 0.2142, 0.2959, 0]], "relaxed_in": "r²SCAN", "starting_structure": "a calculated one, made by putting other elements into a structure from the Materials Project or the Crystallography Open Database and relaxing it with the learned potential PET-OMat"}, "ground_state": {"method": "r²SCAN", "program": "dft", "energy_above_hull_meV_per_atom": 0, "magnetic_order": "ferromagnetic"}, "notes_on_the_results": {"notes": ["None of the figures below is given as a value, since it is an oxide or a halide that comes out as a metal, which is often false and then spoils the anisotropy.", "Spin–orbit coupling is added to the collinear state by second variation. In r²SCAN the spin moments within atomic spheres are Ir 0.46, O1 0.05, O2 0.07 μB. The net spin moment gives μ₀M = 0.09 T.", "The spins come out lying in the plane at right angles to c. Along c they cost 11.19 meV per magnetic atom more, so K = −13.74 MJ/m³, to within about 2.14 from the k-points and their smearing.", "Orbital moments within atomic spheres, in second variation, with the spins along c and then along [110], and positive where parallel to the atom's spin: Zr −0.001 and −0.002; Ir 0.117 and 0.271; O1 0.016 and 0.004; O2 0.006 and 0.016 μB.", "The remaining notes are on the crystal's structure and ground state.", "The Ir ions lie on a symmetry axis and, by a rough count from the net moment, may have their d level partly filled. Uniform strains that split it led to no clearly lower state, but no run started from a Jahn–Teller distortion that alternates from ion to ion. So r²SCAN could have missed a gap that needs such a distortion, or an order of the orbitals or charges.", "Spin–orbit coupling takes the ground state's largest spin moment from 0.46 to 0.15 μB."]}, "run_times": {"this_property": ["r²SCAN single point with force-theorem magnetic anisotropy, 2 runs (10 atoms, 7×7×7 k-mesh, spin-polarised): 28 s and 65 s (14×14×14 k-mesh for the non-self-consistent bands) on 16 vCPUs (AMD EPYC).", "pymatgen, Ewald sums of magnetic dipoles: 1 s on 4 vCPUs (AMD EPYC).", "Together these used 25 vCPU-minutes."]}}